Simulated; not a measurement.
{"formula": "Cd2ZnSe2S", "space_group": "Cmc2_1", "property": "point defect", "of": {"defect": "N on Se's site"}, "method": {"name": "r²SCAN+rVV10 supercell at one k-point, searched from several starting structures in PBEsol, corrected for its size, and set against HSE06's band edges", "program": "VASP 6.6.1, with our DFT code for the band edges and the permittivity, and pydefect 0.10.1 for the correction", "known_error": "Twenty-four acceptors' levels were 0.26 eV from measured ones on average, and mostly too deep, and localised holes were up to 0.8 eV too deep; formation energies were 0.5 eV off for Schottky and Frenkel pairs, nearly all in halides, and a like calculation of neutral oxygen vacancies was 0.8 eV off."}, "notes": ["Charges from +3 to −1 were calculated, in a supercell of 48 atoms whose images lie 9.8 Å apart. There, at one mean-value k-point, away from Γ, VASP relaxed 15 defect structures with PBEsol, and then, with r²SCAN+rVV10, the best at each charge that the defect held. A relaxation stops, often at its first step in the second functional, once it is predicted to gain under 4 meV more in the first or 8 meV in the second, and that gain is counted. One that runs out of steps may have up to 50 meV left. The size correction (after Kumagai and Oba) uses a static permittivity of 9.2 to 9.8 by axis.", "N₂ is taken as no richer than at 1000 K and 1 bar, and all else is at 0 K.", "Only the nearest neighbours are listed, so longer bonds may be left out.", "The remaining notes are on the crystal's structure and ground state.", "The gap in r²SCAN+rVV10 is typically 20 to 30% too narrow, by our tests."], "caution": "Some of these results are doubtful; see the notes after them.", "structure": {"cell": {"a": 12.505, "b": 7.166, "c": 6.708}, "sites": [["Cd", "8b", 0.1588, 0.1754, 0], ["Zn", "4a", 0, 0.3515, 0.4833], ["Se", "8b", 0.1557, 0.1793, 0.6059], ["S", "4a", 0, 0.3563, 0.1348]], "relaxed_in": "r²SCAN+rVV10", "starting_structure": "a calculated one from the Alexandria database"}, "values": {"host_band_gap_eV": 2.03, "stable_charges": [0, -1], "further_charges_may_be_stable": true, "transition_levels": [{"charges": "0/-1", "above_valence_band_eV": 0.27, "below_conduction_band_eV": 1.76}], "formation_energy_with_fermi_level_at_valence_band_top_eV": {"+1": 4.2, "0": 3.42, "-1": 3.69}, "formation_energy_with_fermi_level_in_mid_gap_eV": 2.67, "growth_for_these_energies": {"favours_the_defect": "most", "chemical_potentials_from_elements_at_0_K_eV": {"N": -1.03, "Se": -1.45}, "in_equilibrium_with": ["the phases into which the crystal would decompose, in its place", "elemental Cd", "N₂ gas at 1000 K and 1 bar", "solid CdSe from the Materials Project"]}, "unpaired_electrons": {"0": 1, "-1": 0}}, "ground_state": {"method": "r²SCAN+rVV10", "program": "our DFT code", "energy_above_hull_meV_per_atom": 22, "magnetic_order": "none"}, "notes_on_the_results": {"notes": ["Aligned by the mean electrostatic potential, HSE06's valence-band top lies 0.32 eV below r²SCAN+rVV10's, and its conduction-band bottom 0.24 eV above r²SCAN+rVV10's, whose gap is 1.47 eV with the supercell's settings. Unless it is said below, a deep level stays put while those edges move, so its depth changes by that edge's shift.", "At the level (0/−1) the hole is localised on a single N (one with 3 Cd and 1 Zn neighbours), though it is at the point of spreading. Its energy is taken from the orbital that it empties, in the distorted cell with that orbital filled, since r²SCAN would spread it out, and moves with the valence-band top from r²SCAN to HSE06. In our tests holes that spread this far over their neighbours came out 0.2 to 0.3 eV too deep in a cell of the usual size. So this acceptor may really be shallow. It isn't known whether the defect can turn positive, since no starting structure put a second hole into the first one's distortion.", "At a charge of −1, it has 1 Zn at 1.93 Å and 3 Cd at 2.19 Å, where Se had 1 Zn at 2.45 Å and 3 Cd at 2.64 Å. At a charge of 0 the defect has the localised hole. 37% of its orbital is on one N, with 7% on one Cd and 6% on one Se nearby. The N's bond to Zn, of 1.93 Å, lengthens by 0.03 Å, and its 3 bonds to Cd, of 2.19 Å, change by between −0.02 and +0.15 Å.", "At a charge of +1 it or the atoms near it can rearrange, but the best such structure that was found misses being stable by 0.79 eV where it comes nearest: it has 1 Zn at 1.86 Å and 3 Cd at 2.18 Å, where Se had 1 Zn at 2.45 Å and 3 Cd at 2.64 Å, and one S atom has moved 1.6 Å off its site, and two S have formed a bond of 2.11 Å.", "These energies put the crystal 22 meV per atom above its competing phases of other formulas, which is within the functional's error, so it is taken as level with them, which narrows the chemical potentials' range or fixes them.", "The following capture's numbers are only for information, and aren't settled, since the carrier is loosely trapped, and in GaN such a one's emission came out 0.8 eV too low. At a charge of 0 the defect can capture an electron from the conduction-band bottom, which frees 1.76 eV. The atoms then move, by 3.5 amu^½ Å in mass-weighted distance, and give 0.45 eV to phonons, so the emission peaks at 1.31 eV. Of that relaxation, 0.12 eV is the correction for the cell's size, mostly for the ions' polarisation beyond it. The motion and its forces are only those within the cell. By the forces that set off that motion, the phonons' mean energy is 29 meV, and so the Huang–Rhys factor is 15. That makes the band 0.27 eV wide at half its height in the cold, and 0.38 eV at 300 K. The two states' parabolas cross 0.97 eV up, which is the classical barrier to capture without light. Any error in HSE06's gap passes into these energies."]}, "run_times": {"this_property": ["Our DFT code, r²SCAN single point, 2 runs (12 atoms): 9 s (36 k-points) and 20 s (128 k-points) on 4 vCPUs (AMD EPYC).", "Our DFT code, r²SCAN single point with band energies, 3 runs (12 atoms, 36 k-points): from 10 s (bands at 4 k-points) to 27 s (bands at 57 k-points) on 4 vCPUs (AMD EPYC), summing to 47 s.", "Our DFT code, HSE06 single point (12 atoms, 36 k-points): 69 s on 16 vCPUs (AMD EPYC).", "Our DFT code, r²SCAN single point with band energies (12 atoms, 64 k-points, bands at 4 k-points): 20 s on 4 vCPUs (AMD EPYC).", "Our DFT code, r²SCAN DFPT Γ-point phonons, permittivity and Born charges with their ground state (12 atoms, 72 k-points, 6×6×6 k-mesh for the density and further k-points of its own for the field's response): 2.7 min on 16 vCPUs (AMD EPYC).", "pydefect, finite-size charge corrections, 19 runs: 2 to 3 s each on 4 vCPUs, summing to 39 s.", "Its runs, timed or not, include those on the perfect crystal, and any on an element, but not those behind its hull of competing phases."]}}